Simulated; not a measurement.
{"formula": "La2CuGaSe5", "space_group": "Cmc2_1", "property": "point defect", "of": {"defect": "La vacancy", "site": ["La", "4a", 0, 0.1323, 0.3838]}, "method": {"name": "HSE06 supercell at one k-point, with the atoms held where r²SCAN+rVV10 left them after a search in PBEsol, and corrected for its size", "program": "VASP 6.6.1, with our DFT code for the band gap and the permittivities, and pydefect 0.10.1 for the correction", "known_error": "This sort of defect wasn't checked systematically, but donors' levels deeper than 0.1 eV were 0.3 eV from measured ones on average, and anion vacancies' 0.5 eV; it binds localised holes less deeply than our study in r²SCAN, by up to 2 eV in the widest gaps."}, "notes": ["Charges from +1 to −3 were calculated, in a supercell of 54 atoms whose images lie 10.9 Å apart. There, at one mean-value k-point, away from Γ, VASP relaxed 33 defect structures with PBEsol, and then, with r²SCAN+rVV10, the best at each charge that the defect held. A relaxation stops, often at its first step in the second functional, once it is predicted to gain under 4 meV more in the first or 8 meV in the second, and that gain is counted. One that runs out of steps may have up to 50 meV left. The size correction (after Kumagai and Oba) uses a static permittivity of 16.7 to 18.6 by axis. Of two sites it is on the one that is lowest at a charge of −3, by 0.03 eV in PBEsol. Its other charges were started only there, and on another site its levels may differ.", "Only the nearest neighbours are listed, so longer bonds may be left out.", "The remaining notes are on the crystal's structure and ground state.", "r²SCAN+rVV10 puts Cu's and Ag's filled d levels too high, so such a compound's gap is typically 0.6 to 1.1 eV too narrow, and can close."], "caution": "Some of these results are doubtful; see the notes after them.", "structure": {"cell": {"a": 4.085, "b": 17.989, "c": 11.919}, "sites": [["La", "4a", 0, 0.1174, 0], ["La", "4a", 0, 0.1323, 0.3838], ["Cu", "4a", 0, 0.2457, 0.6018], ["Ga", "4a", 0, 0.4259, 0.2312], ["Se", "4a", 0, 0.0434, 0.6251], ["Se", "4a", 0, 0.2933, 0.0264], ["Se", "4a", 0, 0.3136, 0.3373], ["Se", "4a", 0, 0.3614, 0.6894], ["Se", "4a", 0, 0.4992, 0.903]], "relaxed_in": "r²SCAN+rVV10", "starting_structure": "a calculated one from the Alexandria database"}, "values": {"host_band_gap_eV": 1.4, "stable_charges": null, "transition_levels": [{"charges": "+1/-2", "above_valence_band_eV": null, "below_conduction_band_eV": null}, {"charges": "-2/-3", "above_valence_band_eV": 0.58, "below_conduction_band_eV": 0.82}]}, "ground_state": {"method": "r²SCAN+rVV10", "program": "our DFT code", "energy_above_hull_meV_per_atom": 43, "magnetic_order": "none"}, "notes_on_the_results": {"notes": ["VASP then ran HSE06 on five of the defect's structures and on the perfect cell, with the atoms held. Those are the states that were stable in r²SCAN or might become so, and the hybrid hasn't tested any other charge. The valence-band top is the perfect cell's highest level, moved by r²SCAN's step from its k-point to the true top, and the gap of 1.4 eV is HSE06's by our DFT code.", "As the Fermi level rises through the gap, the defect's charge seems to go from +1 to −2, then −3. (+1/−2) isn't settled: at a charge of 0, its hole might trap itself in so polar a crystal, and no distortion that would trap it was calculated. The charge of +1 may not be stable at all, since the state at a charge of 0 may lie lower. (−2/−3) lies 0.58 eV above the valence-band top and 0.82 eV below the conduction-band bottom.", "Counting from the valence-band top, the study from r²SCAN+rVV10's energies, in the same gap, has (+1/−2) unsettled at 0.15 eV; (−2/−3) at 0.75 eV. That study's energy at a charge of −2 isn't plain r²SCAN's, whose self-interaction tends to spread a carrier. The trapped hole's energy is taken from its orbital, as calculated in the same structure without that carrier. Not all of that study's levels are settled.", "At a charge of −3, its 8 nearest Se (at first 2.98 to 3.31 Å away) move about 0.05 Å outwards, and its nearest Cu (at first 3.30 Å away) moves by under 0.05 Å on average. At a charge of −2, with one unpaired electron and 36% of the atoms' spin on one Cu, its 8 nearest Se (at first 2.98 to 3.31 Å away) move about 0.05 Å outwards, and its nearest Cu (at first 3.30 Å away) moves about 0.1 Å inwards. At a charge of +1, one Se atom nearby moves 2.1 Å towards the site, and then has 3 Se at 2.47 to 2.95 Å.", "At a charge of −2 a carrier has a wide orbital, which in so small a cell gains up to 0.10 eV too much by exchange with itself, so it may be bound that much less. With self-interaction taken out, the study in r²SCAN traps a hole 0.75 eV from the valence-band top, at a charge of −2. Methods can differ by half an eV or more on such a carrier, even on one structure.", "At a charge of +1 at least one starting structure didn't settle, or rearranged the whole cell, and is left out. At a charge of −1 or above, the vacancy's holes can bond the anions around it in many ways. So further starting structures brought those anions together, or moved one towards the empty site. The most promising new structures, if any, were also relaxed in r²SCAN+rVV10, and count where it finds them clearly lower. A still lower one isn't ruled out. Much of the conduction-band bottom lies on La, whose 4f levels r²SCAN+rVV10 misplaces, so the defect's levels are less sure than usual.", "These further numbers aren't settled. By HSE06's own states, at +1, −1, −2 and −3, (+1/−2) lies 0.29 eV above the valence-band top. The energy of so spread a hole depends on the cell. At its one k-point, the perfect crystal's highest filled level lies 0.12 eV below the valence-band top, and the hole gains up to 0.10 eV by exchange with itself."]}, "run_times": {"this_property": ["Our DFT code, r²SCAN single point, 2 runs (18 atoms): 20 s (24 k-points) and 55 s (120 k-points) on 4 vCPUs (AMD EPYC).", "Our DFT code, r²SCAN single point with band energies (18 atoms, 81 k-points, bands at 86 k-points): 35 s on 16 vCPUs (AMD EPYC).", "Our DFT code, r²SCAN single point with band energies, 2 runs (18 atoms, 81 k-points, bands at 4 k-points): 42 to 49 s each on 4 vCPUs (AMD EPYC).", "Our DFT code, HSE06 single point (18 atoms, 60 k-points): 5.3 min on 32 vCPUs (AMD EPYC).", "Our DFT code, r²SCAN DFPT Γ-point phonons, permittivity and Born charges with their ground state (18 atoms, 81 k-points, 192-point k-mesh for the density and further k-points of its own for the field's response): 5.6 min on 16 vCPUs (AMD EPYC).", "pydefect, finite-size charge corrections, 48 runs: 2 to 3 s each on 4 vCPUs, summing to 1.8 min.", "Its runs, timed or not, include those on the perfect crystal, and the semilocal search for the defect's structures."]}}